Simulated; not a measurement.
{"formula": "ZnSnP2", "space_group": "I-42d", "property": "the optical frequencies, with the atoms that move in each", "method": {"name": "lattice dynamics at Γ, starting from the crystal as relaxed in r²SCAN+rVV10", "program": "our DFT code", "run_in": "r²SCAN+rVV10", "as_run": ["Our DFT code calculated the vibrations at Γ from displacements in r²SCAN+rVV10, for the relaxed crystal."], "in_general": "The harmonic frequencies at the zone centre of the primitive cell are calculated in the ground state's own method and magnetic order, for a metal or an insulator. They leave out the longitudinal shift, anharmonicity and the rest of the zone, so they can't show that a crystal is stable. Against 15 or more crystals' measurements, r²SCAN's and HSE06's highest frequency was typically 2 or 3% off, more if soft. Our DFT code gives the force constants, or VASP the forces on displaced atoms, from which our own scripts take them. The scripts impose the crystal's symmetry and the acoustic sum rule, and find the modes."}, "notes": ["Our DFT code calculated the vibrations at Γ from displacements in r²SCAN+rVV10, for the relaxed crystal."], "structure": {"cell": {"a": 5.631, "c": 11.283}, "sites": [["Zn", "4a", 0, 0, 0], ["Sn", "4b", 0, 0, 0.5], ["P", "8d", 0.2277, 0.25, 0.125]], "relaxed_in": "r²SCAN+rVV10", "starting_structure": "a calculated one from the Materials Project"}, "values": {"lowest_optical_vibration_at_Γ_in_cm⁻¹": 84, "highest_vibration_at_Γ_without_the_longitudinal_shift_in_cm⁻¹": 360}, "notes_on_the_results": {"notes": ["Optical vibrations at Γ in cm⁻¹, each with the element that has the largest share of its kinetic energy: 84 (×2, 48% Sn), 102 (51% Zn), 105 (48% Sn), 117 (×2, 46% Zn), 177 (×2, 67% Zn), 204 (54% Zn), 306 (100% P), 309 (100% P), 316 (×2, 77% P), 319 (73% P), 329 (×2, 81% P), 339 (×2, 85% P), 341 (100% P), 358 (89% P), 360 (89% P). In a polar crystal these are the transverse frequencies.", "Each element's frequency in cm⁻¹, if one of its atoms moved in every primitive cell, all in step, with the other atoms held, as a root mean square over sites and directions: Zn 170, Sn 164 and P 309. The root mean square of all the frequencies at Γ, with the three acoustic ones as zero, is 248 cm⁻¹."]}, "run_times": {"this_calculation": ["Our DFT code, r²SCAN+rVV10 finite-difference Γ-point phonons with their ground state (8 atoms, 147 k-points): 84 s on 16 vCPUs (AMD EPYC)."]}}